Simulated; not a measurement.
{"formula": "LaB4", "space_group": "P4/mbm", "property": "relaxed structure and ground state", "method": {"name": "LDA", "program": "dft", "in_general": "The crystal is relaxed with density functional theory in a plane-wave PAW code, using LDA, the local density approximation, with spin. DFT starts from a learned potential's guess (PET-MAD or PET-OMat) where that lies near the starting structure, and from the starting structure too where the guess goes far. A few collinear magnetic orders are tried wherever a moment survives, and the relaxation keeps the starting symmetry unless such an order lowers it. All this is at 0 K, for perfectly ordered crystals, without zero-point energy, spin–orbit coupling, a Hubbard U or long-range dispersion forces.", "caveats": ["Its PAW files were made for PBE, and in tests two programs' LDA formation energies typically differed by 0.01 eV per atom, and by 0.02 in oxides."]}, "structure": {"cell": {"a": 7.212, "c": 4.126}, "sites": [["La", "4g", 0.1841, 0.6841, 0], ["B", "4e", 0, 0, 0.2062], ["B", "4h", 0.4117, 0.9117, 0.5], ["B", "8j", 0.039, 0.1735, 0.5]], "relaxed_in": "LDA", "starting_structure": "a measured one from the Crystallography Open Database", "before_relaxation": {"space_group": "P4/mbm", "cell": {"a": 7.324, "c": 4.181}, "sites": [["La", "4g", 0.1834, 0.6834, 0], ["B", "4e", 0, 0, 0.2088], ["B", "4h", 0.4116, 0.9116, 0.5], ["B", "8j", 0.0394, 0.1743, 0.5]]}}, "values": {"volume_Å3_per_atom": 10.73, "density_g_per_cm3": 5.64, "formation_energy_eV_per_atom": -0.586, "band_gap_eV": 0.0, "magnetic_order": "none"}, "measured": ["Measured at an unlisted temperature: a = 7.324 Å and c = 4.181 Å (Kato et al., Acta Crystallographica B, 1974; COD 2105437). The relaxed volume is 4.3% smaller. In the measured cell, the relaxed fractional coordinates put every atom within 0.02 Å of its measured place."], "notes_on_the_results": {"notes": ["Relaxed LaB₄: space group P4/mbm, 20 atoms in the primitive cell, 10.73 Å³ per atom, 5.64 g/cm³", "Neighbours: La has 18 B at 2.77 to 3.11 Å and 5 La (4 at 3.73 and 1 at 3.76 Å). B1 has 5 B (1 at 1.70 and 4 at 1.76 Å) and 4 La at 2.77 Å. B2 has 3 B (2 at 1.75 and 1 at 1.80 Å) and 6 La (4 at 2.93 and 2 at 3.11 Å). B3 has 5 B (1 at 1.75, 2 at 1.76 and 2 at 1.81 Å) and 4 La (2 at 2.81 and 2 at 2.87 Å).", "Formation energy: −0.586 eV per atom, from double hcp La (space group P6_3/mmc) and α-rhombohedral B (space group R-3m).", "Magnetism: no moments survive from a start with parallel spins.", "Band gap (LDA): none, as the valence and conduction bands overlap, by at least 0.60 eV. The density of states at the Fermi level, averaged over about 0.1 eV, is 0.11 per eV per atom."]}, "run_times": {"this_calculation": ["LDA single point, 4 runs (20 atoms): from 5 s (160 k-points, light settings) to 10 s (400 k-points) on 4 vCPUs (AMD EPYC), summing to 32 s.", "LDA relaxation (20 atoms, 225 k-points, 6 steps): 5 s on 16 vCPUs (AMD EPYC).", "LDA single point with band energies, 2 runs (20 atoms, 192 k-points): 7 s (bands at 128 k-points) and 14 s (bands at 338 k-points) on 16 vCPUs (AMD EPYC).", "LDA single point with band energies, 2 runs (20 atoms, 192 k-points): 16 s (bands at 26 k-points) and 16 s (bands at 11 k-points) on 4 vCPUs.", "Together these used 11 vCPU-minutes."]}}